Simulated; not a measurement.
{"formula": "Sc5GaAl4", "space_group": "P4/mmm", "property": "Bader charges", "method": {"name": "r²SCAN, with Bader's analysis of the density", "program": "our DFT code", "known_error": "In our tests on over 100 crystals, our DFT code's and VASP's mean charges of an element differed by 0.01 e in the median, and by about 0.3 e at most, in perchlorates, where our DFT code's match a calculation with all the electrons."}, "notes": ["A Bader charge is not an oxidation state: in a salt it's usually smaller, and in an alloy it also counts how the atoms share the space.", "Our own script averages the atoms' charges, and gives any maximum of the density on a bond between two like atoms of a non-metal or metalloid to those atoms.", "Electrons between the atoms, as in an electride, count as an atom's unless the density has a maximum there."], "values": {"mean_charges_e": {"Sc": 1.3, "Ga": -1.42, "Al": -1.27}, "mean_basin_volumes_Å3": {"Sc": 12.5, "Ga": 25.3, "Al": 25.6}}, "structure": {"cell": {"a": 3.362, "c": 16.851}, "sites": [["Sc", "1a", 0, 0, 0], ["Sc", "2g", 0, 0, 0.2005], ["Sc", "2g", 0, 0, 0.4024], ["Ga", "1d", 0.5, 0.5, 0.5], ["Al", "2h", 0.5, 0.5, 0.1003], ["Al", "2h", 0.5, 0.5, 0.3006]], "relaxed_in": "r²SCAN", "starting_structure": "a calculated one from the Alexandria database"}, "ground_state": {"method": "r²SCAN", "program": "our DFT code", "energy_above_hull_meV_per_atom": 26, "magnetic_order": "none"}, "run_times": {"this_property": ["Our DFT code, r²SCAN single point with Bader charges (10 atoms, 484 k-points): 16 s on 4 vCPUs (AMD EPYC)."]}}